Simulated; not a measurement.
{"formula": "Ti5NiIr4", "space_group": "P4/mmm", "property": "optical response and colour of a metal", "method": {"name": "r²SCAN", "program": "dft", "known_error": "In our tests on 21 metals, its reflectance near 633 nm missed the measured one by 4 percentage points in the median, but by 19 to 28 in copper, TiN and AuAl₂, and in an earlier test by 38 in VN."}, "notes": ["The spectrum is that of independent particles, without local fields or spin–orbit coupling. The free electrons' damping isn't calculated, but taken as 0.1 eV. The transitions between bands are smeared by 0.1 eV, and their lifetimes, which would smooth peaks and dips, are left out.", "A reflectance is a flat surface's at normal incidence, and the colour is that of its mirror reflection in daylight. They and ε are means over polarisations. The film is free-standing and has that mean ε, and the sunlight is AM1.5G. The sphere is far smaller than the wavelength, and a value for a range is a mean over photon energy.", "The lowest plasmon is taken as the first energy at which ε₁ rises through zero with an ε₂ under 2, or under 5 if that zero is sharp. The strongest peak of energy loss can lie far higher. Over 8 eV ε₁ often grazes zero, so the plasmon can be many eV wide, and another zero could have counted. Its energy hasn't been tested against measurement."], "values": {"unscreened_plasma_energy_of_free_electrons_eV": 4.73, "polarisation_of_plasmon_and_onset": "none, as they are those of the mean ε", "lowest_plasmon_eV": 13.44, "interband_onset_eV": null, "reflectance_percent": {"450 nm": 53, "550 nm": 52, "633 nm": 51, "650 nm": 50}, "permittivity_at_633_nm": {"ε1": 13, "ε2": 22}, "interband_ε2": {"0.5 eV": 59, "0.75 eV": 27, "1 eV": 13, "1.25 eV": 16, "1.5 eV": 20, "2 eV": 22, "3 eV": 24, "5 eV": 14}, "colour_CIELAB": {"L*": 77, "a*": -1, "b*": -1, "C*": 1}, "sunlight_absorbed_by_an_opaque_piece_percent": 44, "daylight_through_a_10_nm_film_percent": 17, "width_of_hyperbolic_range_eV": 0.0, "absorption_of_a_small_sphere_in_water_um2_per_um3": {"400 to 700 nm": 8.6, "700 to 1350 nm": 5.7}, "mean_interband_ε2_from_800_to_2500_nm": 23}, "structure": {"cell": {"a": 2.941, "c": 16.838}, "sites": [["Ti", "1a", 0, 0, 0], ["Ti", "2g", 0, 0, 0.2054], ["Ti", "2g", 0, 0, 0.4083], ["Ni", "1d", 0.5, 0.5, 0.5], ["Ir", "2h", 0.5, 0.5, 0.1042], ["Ir", "2h", 0.5, 0.5, 0.3086]], "relaxed_in": "r²SCAN", "starting_structure": "a calculated one from the Alexandria database"}, "ground_state": {"method": "r²SCAN", "program": "dft", "energy_above_hull_meV_per_atom": 49, "magnetic_order": "none"}, "notes_on_the_results": {"notes": ["The mean ε₁ first rises through zero at 1.13 eV, but with an ε₂ of 16 that is too damped to count as a plasmon. The lowest zero that is sharp, or has little loss, is the plasmon at 13.44 eV.", "Up to 8 eV, the mean ε₂ of the transitions between bands has a local peak of 27 at 2.3 eV. It is already over 1 at 0.3 eV, the lowest energy that is looked at, so no onset is given. A clear window, in which it stays under 1 just above the plasmon, is looked for only where the plasmon lies under 5 eV.", "At 633 nm, depending on the polarisation, it reflects 53% across c and 45% along c, a contrast of 8 points.", "The absorption of a small sphere of it in water has no strong, clear peak between 0.5 and 5 eV, but rises to 34 μm² per μm³ by 5 eV. The sphere's plasmon needs ε₁ near −3.5 and a small ε₂.", "From 3.12 eV to 4.09 eV, ε₁ is negative for one polarisation and positive for another, and that is the widest of several such stretches. But to count as hyperbolic it has to be larger in size than ε₂ in both, and no such range is 0.05 eV wide. Within that stretch it comes nearest at 3.43 eV, where ε is −4.4 + 22i across c and 5.9 + 29i along c."]}, "run_times": {"this_property": ["r²SCAN single point with independent-particle optics (10 atoms, 484 k-points, 242-point k-mesh for the optics, 172 bands, k·p interpolation between the k-points): 3.1 min on 4 vCPUs (Intel Xeon)."]}}